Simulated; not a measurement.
{"material": "amorphous SiO₂/largely crystalline HfO₂ with an oxide layer of 75% Sm and 25% Ga", "family": "dipole layers between amorphous silica and largely crystalline hafnia", "design": {"dopant": "Sm", "codopant": "Ga", "share": 25}, "added_cations_1e14_per_cm2": {"Ga": 1.81, "Sm": 5.44}, "method": "Learned potentials made this structure. NEP89 quenched the two films, and PET-MAD relaxed them, and then, with every mass set to 25 u, melted the middle of the stack at 5000 K, held it at 3200 K for 4.5 ps, cooled it to 1400 K in 9 ps and then to 100 K, and relaxed it. r²SCAN in our DFT code at 500 eV (PAW, Γ point, dipole correction) then relaxed it for up to 12 steps, towards 0.12 eV/Å. Atoms tagged 0 stayed where the potentials put them, and those tagged 2 moved as one body. The undoped stacks' and crystalline oxides' values were calculated beforehand in our DFT code, with the same PAW files. A threshold shift is the vacuum step of a blank, which is the same stack with a layer of HfO₂, less this stack's. The learned potential is poor for open 4f shells, so it melted Y in place of Sm, and only the DFT relaxation tells the two apart. There Sm is trivalent, with its 4f electrons held in the core, so their levels are left out of the gap.", "check_against_measurements": "This method missed its check: for six elements, differences between mean shifts were 0.32 V off, where 0.25 was allowed and predicting no change gives 0.44. That supports a large change's direction, and not its size. The other quantities are unchecked. No measured shift was compared for Ga. No measured shift was compared for Sm.", "limits": "There is no silicon channel, gate metal or fixed charge, and the layer was put at the interface by hand. The potentials have no explicit long-range electrostatics. PET-MAD's energies favour large dipoles more than r²SCAN's do, so it probably exaggerates differences between layers. The slab's free faces can set its gap. The melt's height is fixed by an assumed volume for each oxide, which the added thickness mostly repeats.", "note": "This is one small glass. Its step scatters from glass to glass by 0.6 to 1.2 V, depending on the layer, so only the mean of many is a prediction. A state's shares are as our DFT code divides it among the atoms, and another division would give other shares.", "caution": "Some of these results are doubtful; see the notes after them.", "zero_of_the_shifts": "The blank only adds HfO₂ to HfO₂, which should shift nothing, yet its vacuum step lies 0.26 ± 0.05 V from that of the stack with no layer, for an unknown cause. So the zero of these shifts is unsure by about that much, and those from the blank were mostly more negative than the measured ones.", "threshold_shift_of_all_cells_V": {"mean": -0.354, "standard_error": 0.072, "cells": 126, "mean_from_the_stack_with_no_layer": -0.102}, "r2SCAN": {"vacuum_step_hafnia_less_silica_eV": -0.971, "slab_gap_eV": 3.823, "highest_filled_state_shares": {"Si": 0.0, "O": 0.95, "Hf": 0.05, "Sm": 0.0, "Ga": 0.0}, "lowest_empty_state_shares": {"Si": 0.0, "O": 0.44, "Hf": 0.52, "Sm": 0.02, "Ga": 0.01}, "threshold_shift_V": 0.12, "largest_force_left_eV_per_angstrom": 0.057, "dopants": {"Ga": {"effective_coordination_number": 4.44, "oxygen_bond_angstrom": 1.892, "share_of_its_oxygens_on_Si": 0.44, "share_of_its_oxygens_on_Hf": 0.56}, "Sm": {"effective_coordination_number": 5.6, "oxygen_bond_angstrom": 2.345, "share_of_its_oxygens_on_Si": 0.37, "share_of_its_oxygens_on_Hf": 0.67}}, "Si_O_Si_bridges": 42, "oxygens_on_one_Si": 12, "O_O_bonds": 0}, "structure_from_the_learned_potentials": {"cell_angstrom": [10.5, 10.5, 29.0], "elements": "Si O Si O O O O O O Si O O O O Si Si O Si O Si O O O O Si O Si Si O O Si O O Si Si Si O O O Si O Si O O O Si Si Si Si O O O O O O O O O O O Si Si O O Si O O Si O O O O O O O Hf Hf O O Hf O O O Hf O O Hf O Hf O O Hf O Hf O O Hf Hf O O Hf O O Hf O O O O Hf Hf Hf O O O O O Hf O Hf O O O O O O O O Hf Hf O O O Hf Hf Hf O O O O O O Hf Hf O Sm O O O O Sm Ga Sm O Sm O Sm Ga O O O Sm O O O", "tags": "00010100001101010001111001111001111101100101001000011001000111011110001111212111112121212121211111221211212122221112212222211211122122121222122211111111111111111111", "positions_angstrom": [[9.522, 5.212, 6.402], [1.116, 10.161, 7.612], [8.882, 2.516, 6.395], [2.09, 9.349, 11.193], [2.77, 6.05, 5.569], [8.258, 2.718, 12.562], [8.828, 3.955, 5.618], [6.67, 3.954, 8.968], [2.35, 8.626, 5.687], [1.227, 9.735, 6.022], [0.284, 7.829, 12.475], [8.416, 6.387, 12.976], [7.623, 1.512, 6.128], [4.29, 8.4, 9.932], [9.323, 7.994, 6.341], [3.369, 4.45, 9.144], [2.025, 3.406, 5.307], [4.542, 7.228, 8.852], [2.175, 1.933, 7.358], [3.47, 9.75, 10.379], [8.881, 1.37, 10.414], [1.092, 1.755, 9.768], [2.633, 2.527, 12.122], [5.944, 7.46, 8.034], [6.15, 8.318, 6.654], [4.431, 10.437, 11.435], [9.18, 7.485, 12.105], [10.108, 7.966, 9.442], [3.011, 0.204, 9.165], [8.635, 5.38, 7.769], [1.447, 2.0, 5.9], [7.298, 9.736, 10.517], [6.011, 2.312, 10.962], [7.016, 9.439, 12.083], [9.143, 2.769, 11.209], [1.587, 2.854, 10.901], [1.71, 0.561, 5.179], [4.208, 3.104, 9.353], [5.009, 6.699, 14.334], [3.375, 7.465, 6.138], [9.518, 6.581, 5.559], [7.566, 1.646, 13.563], [7.717, 8.217, 6.234], [4.272, 5.766, 9.508], [3.365, 7.484, 7.763], [2.111, 4.739, 6.283], [1.653, 7.811, 11.46], [8.258, 4.146, 8.744], [6.875, 0.624, 7.294], [3.033, 4.495, 7.578], [9.944, 7.774, 7.848], [8.545, 8.946, 12.643], [0.186, 2.987, 11.768], [5.924, 9.937, 6.746], [8.842, 2.826, 7.993], [9.873, 9.548, 9.785], [4.935, 7.755, 5.682], [0.576, 4.932, 6.781], [10.242, 9.147, 5.653], [1.028, 7.375, 9.993], [8.522, 10.452, 9.711], [5.762, 2.673, 9.437], [5.98, 1.523, 8.286], [9.043, 7.25, 10.503], [3.176, 10.03, 15.119], [8.908, 4.053, 10.239], [5.998, 8.276, 12.488], [1.67, 0.915, 8.51], [10.326, 1.927, 6.023], [8.086, 10.448, 8.139], [2.06, 4.206, 10.109], [2.89, 6.991, 12.063], [8.443, 1.221, 20.02], [8.978, 6.277, 17.424], [1.454, 4.702, 23.816], [7.0, 6.229, 14.438], [8.459, 6.147, 22.286], [0.002, 3.01, 15.564], [6.469, 6.075, 18.162], [10.198, 6.148, 19.114], [6.302, 2.304, 14.323], [7.598, 9.022, 18.828], [6.702, 2.312, 21.81], [10.258, 2.5, 19.673], [1.447, 2.259, 23.753], [3.113, 3.598, 15.891], [3.203, 3.555, 23.392], [1.52, 6.271, 20.063], [6.704, 3.562, 23.396], [7.607, 2.71, 17.023], [4.957, 9.953, 23.813], [3.201, 1.996, 19.599], [10.201, 7.554, 21.795], [10.364, 5.709, 15.615], [9.448, 10.092, 16.453], [4.213, 3.274, 18.368], [8.754, 8.323, 17.142], [3.241, 7.292, 19.646], [6.707, 10.281, 21.999], [8.46, 9.959, 23.81], [6.78, 0.342, 19.368], [3.207, 5.026, 22.001], [7.19, 7.64, 15.802], [6.648, 7.304, 19.69], [10.203, 10.281, 21.989], [10.339, 8.174, 18.391], [3.202, 2.304, 21.805], [3.449, 6.205, 17.887], [4.957, 0.896, 22.29], [10.207, 8.808, 23.379], [1.455, 0.893, 22.278], [10.196, 2.308, 21.799], [1.377, 1.027, 20.117], [4.952, 0.84, 20.14], [8.453, 6.455, 20.14], [8.455, 2.266, 23.762], [4.957, 6.144, 22.289], [0.858, 5.423, 17.337], [3.208, 8.807, 23.383], [6.717, 7.56, 21.804], [3.21, 7.553, 21.8], [3.209, 10.277, 21.992], [4.951, 4.705, 23.821], [3.21, 9.106, 13.813], [1.676, 3.383, 19.161], [1.456, 7.511, 23.748], [3.046, 0.87, 17.918], [9.224, 1.769, 16.321], [7.618, 4.742, 17.187], [8.466, 7.516, 23.761], [6.706, 5.032, 22.007], [4.942, 6.358, 20.27], [8.455, 0.9, 22.284], [1.456, 6.139, 22.282], [2.629, 4.406, 17.642], [4.95, 2.262, 23.766], [3.822, 1.021, 14.825], [4.962, 7.512, 23.759], [8.456, 4.71, 23.817], [10.206, 5.026, 21.996], [4.016, 9.189, 16.279], [6.712, 8.809, 23.389], [10.202, 3.556, 23.388], [1.458, 9.953, 23.803], [5.035, 7.066, 16.634], [1.578, 10.169, 15.582], [1.116, 5.232, 14.249], [2.659, 9.01, 18.922], [5.844, 0.591, 17.646], [1.68, 3.255, 14.228], [4.215, 9.913, 18.005], [4.715, 1.626, 12.534], [8.78, 0.971, 14.432], [1.033, 10.13, 18.038], [6.055, 4.966, 15.923], [10.285, 9.514, 14.41], [4.245, 7.798, 13.045], [6.796, 0.365, 12.848], [10.0, 7.694, 15.428], [8.479, 5.005, 15.318], [5.048, 2.351, 16.312], [5.089, 8.405, 18.727], [10.296, 1.479, 17.977], [9.424, 4.173, 18.992]]}, "structure_after_r2SCAN": {"cell_angstrom": [10.5, 10.5, 29.0], "elements": "Si O Si O O O O O O Si O O O O Si Si O Si O Si O O O O Si O Si Si O O Si O O Si Si Si O O O Si O Si O O O Si Si Si Si O O O O O O O O O O O Si Si O O Si O O Si O O O O O O O Hf Hf O O Hf O O O Hf O O Hf O Hf O O Hf O Hf O O Hf Hf O O Hf O O Hf O O O O Hf Hf Hf O O O O O Hf O Hf O O O O O O O O Hf Hf O O O Hf Hf Hf O O O O O O Hf Hf O Sm O O O O Sm Ga Sm O Sm O Sm Ga O O O Sm O O O", "tags": "00010100001101010001111001111001111101100101001000011001000111011110001111212111112121212121211111221211212122221112212222211211122122121222122211111111111111111111", "positions_angstrom": [[9.522, 5.212, 6.402], [1.116, 10.161, 7.612], [8.882, 2.516, 6.395], [2.089, 9.322, 11.2], [2.77, 6.05, 5.569], [8.263, 2.731, 12.529], [8.828, 3.955, 5.618], [6.67, 3.954, 8.968], [2.35, 8.626, 5.687], [1.227, 9.735, 6.022], [0.296, 7.727, 12.392], [8.444, 6.269, 12.86], [7.623, 1.512, 6.128], [4.279, 8.4, 9.919], [9.323, 7.994, 6.341], [3.374, 4.45, 9.143], [2.025, 3.406, 5.307], [4.542, 7.228, 8.852], [2.175, 1.933, 7.358], [3.468, 9.744, 10.388], [8.896, 1.353, 10.406], [1.055, 1.766, 9.729], [2.611, 2.482, 12.039], [5.944, 7.46, 8.034], [6.15, 8.318, 6.654], [4.451, 10.398, 11.438], [9.192, 7.392, 12.024], [10.128, 7.962, 9.425], [3.0, 0.215, 9.189], [8.635, 5.38, 7.769], [1.447, 2.0, 5.9], [7.304, 9.707, 10.474], [6.122, 2.282, 10.911], [7.043, 9.386, 12.038], [9.139, 2.766, 11.181], [1.563, 2.858, 10.855], [1.71, 0.561, 5.179], [4.223, 3.114, 9.391], [5.03, 6.568, 14.192], [3.375, 7.465, 6.138], [9.518, 6.581, 5.559], [7.641, 1.598, 13.506], [7.717, 8.217, 6.234], [4.28, 5.764, 9.502], [3.365, 7.484, 7.763], [2.111, 4.739, 6.283], [1.675, 7.763, 11.403], [8.258, 4.146, 8.744], [6.875, 0.624, 7.294], [3.033, 4.495, 7.578], [9.944, 7.774, 7.848], [8.562, 8.848, 12.558], [0.177, 2.981, 11.733], [5.924, 9.937, 6.746], [8.842, 2.826, 7.993], [9.889, 9.539, 9.793], [4.935, 7.755, 5.682], [0.576, 4.932, 6.781], [10.242, 9.147, 5.653], [1.064, 7.375, 9.925], [8.533, 10.438, 9.704], [5.78, 2.672, 9.421], [5.98, 1.523, 8.286], [9.059, 7.195, 10.42], [3.232, 10.024, 15.049], [8.916, 4.059, 10.227], [6.007, 8.244, 12.428], [1.67, 0.915, 8.51], [10.326, 1.927, 6.023], [8.086, 10.448, 8.139], [2.047, 4.215, 10.08], [2.916, 6.948, 11.984], [8.532, 1.134, 19.909], [9.04, 6.202, 17.309], [1.538, 4.654, 23.692], [7.029, 6.099, 14.316], [8.543, 6.099, 22.162], [-0.068, 3.081, 15.564], [6.539, 6.04, 18.044], [10.278, 6.114, 19.003], [6.404, 2.245, 14.298], [7.705, 8.929, 18.696], [6.786, 2.263, 21.686], [10.326, 2.472, 19.562], [1.532, 2.21, 23.629], [3.123, 3.577, 15.912], [3.287, 3.506, 23.268], [1.61, 6.231, 19.95], [6.788, 3.513, 23.272], [7.629, 2.654, 16.974], [5.041, 9.904, 23.689], [3.28, 1.972, 19.512], [10.285, 7.506, 21.671], [10.407, 5.597, 15.531], [9.469, 10.039, 16.349], [4.28, 3.328, 18.392], [8.818, 8.24, 16.989], [3.332, 7.285, 19.559], [6.791, 10.233, 21.875], [8.544, 9.911, 23.686], [6.878, 0.226, 19.307], [3.291, 4.977, 21.877], [7.272, 7.548, 15.637], [6.734, 7.241, 19.577], [10.288, 10.232, 21.865], [10.403, 8.088, 18.257], [3.286, 2.256, 21.681], [3.476, 6.211, 17.818], [5.041, 0.847, 22.166], [10.291, 8.76, 23.255], [1.539, 0.844, 22.154], [10.28, 2.26, 21.675], [1.457, 0.982, 19.989], [5.019, 0.778, 20.025], [8.529, 6.386, 20.027], [8.539, 2.218, 23.638], [5.041, 6.095, 22.165], [0.921, 5.392, 17.251], [3.293, 8.758, 23.259], [6.801, 7.511, 21.68], [3.295, 7.504, 21.676], [3.293, 10.229, 21.868], [5.035, 4.656, 23.697], [3.216, 9.018, 13.795], [1.715, 3.345, 19.106], [1.541, 7.463, 23.624], [3.212, 0.92, 17.784], [9.221, 1.723, 16.248], [7.672, 4.691, 17.104], [8.551, 7.467, 23.637], [6.79, 4.984, 21.883], [5.02, 6.309, 20.148], [8.539, 0.851, 22.16], [1.54, 6.09, 22.158], [2.672, 4.409, 17.642], [5.034, 2.213, 23.642], [3.846, 1.007, 14.715], [5.046, 7.464, 23.635], [8.54, 4.661, 23.693], [10.29, 4.978, 21.872], [4.073, 9.222, 16.22], [6.796, 8.761, 23.265], [10.287, 3.507, 23.264], [1.542, 9.904, 23.679], [5.064, 7.04, 16.497], [1.649, 10.223, 15.505], [1.171, 5.169, 14.163], [2.787, 9.029, 18.871], [5.976, 0.497, 17.585], [1.714, 3.124, 14.222], [4.318, 9.916, 17.967], [4.744, 1.677, 12.51], [8.91, 0.958, 14.31], [1.088, 10.087, 17.923], [6.084, 4.871, 15.838], [10.399, 9.463, 14.246], [4.268, 7.74, 12.979], [6.88, 0.311, 12.808], [10.101, 7.612, 15.341], [8.493, 4.95, 15.22], [5.11, 2.333, 16.321], [5.184, 8.394, 18.687], [10.341, 1.486, 17.851], [9.478, 4.124, 18.876]]}, "notes_on_the_results": {"known_limit": "Where our DFT code holds a lanthanide's 4f shell in the core, it uses pslibrary's PAW files with an added f projector. That projector was set by agreement with VASP, so a repeat in VASP isn't wholly independent. "}, "run_times": ["melt and quench of 2 cells with the learned potential PET-MAD, 64 runs (164 atoms): 3,313 to 5,301 s each on 4 vCPUs (AMD EPYC, Intel Xeon).", "r²SCAN relaxation in our DFT code, 128 runs (164 atoms): 157 to 1,051 s each on 16 vCPUs (AMD EPYC, Intel Xeon).", "HSE06 single point in our DFT code, 4 runs (164 atoms): 526 to 1,251 s each on 16 vCPUs (AMD EPYC, Intel Xeon)."]}